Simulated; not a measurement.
{"formula": "CuZnW2O8", "space_group": "P1", "property": "infrared spectrum", "method": {"name": "r²SCAN, from the harmonic vibrations at Γ and the Born charges, with those charges from Berry phases, and with the electronic permittivity in HSE06", "program": "dft", "known_error": "In our tests of r²SCAN on 200 measured infrared and Raman lines of 41 crystals, half of the frequencies were within 1.6% and nine in ten within 7%, soft ones worst, but no intensity was compared with a measurement; none of those tests was on a magnet."}, "notes": ["In our tests HSE06's electronic permittivity was 5% below the measured one in MnO, and 7 to 25% below PBEsol+U's in four oxides.", "By symmetry, the optical modes are 33A, seen in both Raman and infrared spectra.", "Only a few kinds of bond are examined in naming a mode's motion, so it may also stretch others.", "The lines are at their harmonic, transverse frequencies. Stability away from Γ wasn't calculated. Intensities are areas, averaged over directions and for a mole of the formula as it's written. A relative one has the largest as 100. Only the main shares of the kinetic energy are given.", "The values leave out spin–orbit coupling.", "The remaining notes are on the crystal's structure and ground state.", "r²SCAN can choose the wrong magnetic order, or give one to a crystal that really has none."], "caution": "The crystal's structure or ground state is in some doubt; see the notes after the results.", "structure": {"cell": {"a": 4.688, "b": 4.884, "c": 5.808, "alpha": 88.83, "beta": 85.09, "gamma": 88.15}, "sites": [["Cu", "1a", 0, 0, 0], ["Zn", "1a", 0.9919, 0.485, 0.6511], ["W", "1a", 0.4917, 0.5083, 0.1599], ["W", "1a", 0.5128, 0.0003, 0.5175], ["O", "1a", 0.2388, 0.149, 0.7252], ["O", "1a", 0.2492, 0.6704, 0.9769], ["O", "1a", 0.289, 0.6886, 0.4508], ["O", "1a", 0.2891, 0.2024, 0.2498], ["O", "1a", 0.7225, 0.3128, 0.4427], ["O", "1a", 0.7217, 0.8235, 0.2225], ["O", "1a", 0.7504, 0.8315, 0.6982], ["O", "1a", 0.7666, 0.3416, 0.9657]], "relaxed_in": "r²SCAN", "starting_structure": "a calculated one from the Materials Project"}, "values": {"infrared_active_lines": 33, "strongest_line_cm-1": 744, "its_intensity_km_per_mol": 2346, "total_intensity_km_per_mol": 12317, "highest_polar_longitudinal_frequency_cm-1": 937, "lines": [{"frequency_cm-1": 81, "symmetry": "A", "relative_intensity": 0, "raman_active": true, "kinetic_energy": "W 62%, Zn 24%"}, {"frequency_cm-1": 119, "symmetry": "A", "relative_intensity": 2, "raman_active": true, "kinetic_energy": "Zn 41%, W 33%, Cu 18%"}, {"frequency_cm-1": 127, "symmetry": "A", "relative_intensity": 6, "raman_active": true, "kinetic_energy": "Cu 59%, W 18%, Zn 16%"}, {"frequency_cm-1": 140, "symmetry": "A", "relative_intensity": 6, "raman_active": true, "kinetic_energy": "W 39%, Zn 22%, O 20%"}, {"frequency_cm-1": 165, "symmetry": "A", "relative_intensity": 0, "raman_active": true, "kinetic_energy": "Zn 49%, W 30%, O 18%"}, {"frequency_cm-1": 181, "symmetry": "A", "relative_intensity": 2, "raman_active": true, "kinetic_energy": "W 47%, O 29%, Zn 18%"}, {"frequency_cm-1": 189, "symmetry": "A", "relative_intensity": 4, "raman_active": true, "kinetic_energy": "Zn 35%, W 25%, Cu 20%"}, {"frequency_cm-1": 196, "symmetry": "A", "relative_intensity": 5, "raman_active": true, "kinetic_energy": "O 48%, Zn 20%, Cu 19%"}, {"frequency_cm-1": 223, "symmetry": "A", "relative_intensity": 10, "raman_active": true, "kinetic_energy": "Cu 48%, O 36%"}, {"frequency_cm-1": 248, "symmetry": "A", "relative_intensity": 42, "raman_active": true, "kinetic_energy": "O 78%"}, {"frequency_cm-1": 267, "symmetry": "A", "relative_intensity": 13, "raman_active": true, "kinetic_energy": "O 84%"}, {"frequency_cm-1": 283, "symmetry": "A", "relative_intensity": 5, "raman_active": true, "kinetic_energy": "O 73%"}, {"frequency_cm-1": 285, "symmetry": "A", "relative_intensity": 0, "raman_active": true, "kinetic_energy": "O 53%, W 26%"}, {"frequency_cm-1": 302, "symmetry": "A", "relative_intensity": 7, "raman_active": true, "kinetic_energy": "O 78%"}, {"frequency_cm-1": 318, "symmetry": "A", "relative_intensity": 2, "raman_active": true, "kinetic_energy": "O 98%"}, {"frequency_cm-1": 321, "symmetry": "A", "relative_intensity": 16, "raman_active": true, "kinetic_energy": "O 70%, Cu 20%"}, {"frequency_cm-1": 347, "symmetry": "A", "relative_intensity": 26, "raman_active": true, "kinetic_energy": "O 86%"}, {"frequency_cm-1": 359, "symmetry": "A", "relative_intensity": 4, "raman_active": true, "kinetic_energy": "O 93%"}, {"frequency_cm-1": 378, "symmetry": "A", "relative_intensity": 2, "raman_active": true, "kinetic_energy": "O 91%"}, {"frequency_cm-1": 401, "symmetry": "A", "relative_intensity": 0, "raman_active": true, "kinetic_energy": "O 96%"}, {"frequency_cm-1": 422, "symmetry": "A", "relative_intensity": 4, "raman_active": true, "kinetic_energy": "O 98%"}, {"frequency_cm-1": 454, "symmetry": "A", "relative_intensity": 17, "raman_active": true, "kinetic_energy": "O 95%"}, {"frequency_cm-1": 493, "symmetry": "A", "relative_intensity": 0, "raman_active": true, "kinetic_energy": "O 99%"}, {"frequency_cm-1": 514, "symmetry": "A", "relative_intensity": 46, "raman_active": true, "kinetic_energy": "O 96%", "motion": "stretches W–O"}, {"frequency_cm-1": 533, "symmetry": "A", "relative_intensity": 50, "raman_active": true, "kinetic_energy": "O 95%", "motion": "stretches W–O"}, {"frequency_cm-1": 548, "symmetry": "A", "relative_intensity": 42, "raman_active": true, "kinetic_energy": "O 97%", "motion": "stretches W–O"}, {"frequency_cm-1": 659, "symmetry": "A", "relative_intensity": 74, "raman_active": true, "kinetic_energy": "O 93%", "motion": "stretches W–O"}, {"frequency_cm-1": 668, "symmetry": "A", "relative_intensity": 15, "raman_active": true, "kinetic_energy": "O 97%", "motion": "stretches W–O"}, {"frequency_cm-1": 723, "symmetry": "A", "relative_intensity": 1, "raman_active": true, "kinetic_energy": "O 96%", "motion": "stretches W–O"}, {"frequency_cm-1": 744, "symmetry": "A", "relative_intensity": 100, "raman_active": true, "kinetic_energy": "O 92%", "motion": "stretches W–O"}, {"frequency_cm-1": 772, "symmetry": "A", "relative_intensity": 0, "raman_active": true, "kinetic_energy": "O 93%", "motion": "stretches W–O"}, {"frequency_cm-1": 872, "symmetry": "A", "relative_intensity": 18, "raman_active": true, "kinetic_energy": "O 98%", "motion": "stretches W–O"}, {"frequency_cm-1": 897, "symmetry": "A", "relative_intensity": 3, "raman_active": true, "kinetic_energy": "O 96%", "motion": "stretches W–O"}]}, "ground_state": {"method": "r²SCAN", "program": "dft", "energy_above_hull_meV_per_atom": 8, "magnetic_order": "antiferromagnetic"}, "notes_on_the_results": {"notes": ["The Born charges, as means over directions and each element's atoms, are 2.52 for Cu, 2.82 for Zn, 6.42 for W and −2.27 for O. A line's dipole needn't follow from the mean Born charges, since their principal values run from 2.02 to 3.05 for Cu, from 5.21 to 8.01 for W and from −4.59 to −0.79 for O.", "The remaining notes are on the crystal's structure and ground state.", "Without a U, the gap in r²SCAN of a compound with moments on an open d shell can be several times too narrow."]}, "run_times": {"this_property": ["r²SCAN finite-difference Γ-point phonons with their ground state (24 atoms, 80 k-points, spin-polarised): 39 min on 16 vCPUs (AMD EPYC).", "r²SCAN single point with Berry-phase polarisation, 50 runs (24 atoms, 200 k-points, spin-polarised): 1.9 to 14 min each on 4 vCPUs, summing to 3.8 h.", "r²SCAN single point with Berry-phase polarisation, 7 runs (24 atoms, 200 k-points, spin-polarised): 5 s each on one H100 GPU, summing to 35 s.", "r²SCAN single point with Berry-phase polarisation, 16 runs (24 atoms, 200 k-points, spin-polarised): 40 s to 2.1 min each on 16 vCPUs, summing to 18 min.", "HSE06 single point (24 atoms, 36 k-points, spin-polarised): 1.8 min on 16 vCPUs (AMD EPYC).", "HSE06 DFPT permittivity and Born charges with their ground state (24 atoms, 36 k-points, further k-points of its own for the field's response, spin-polarised): 12 min on 32 vCPUs (AMD EPYC).", "Together these used 37 vCPU-hours and 35 s of an H100."]}}